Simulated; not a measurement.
{"formula": "Mg3N2", "space_group": "R-3c", "property": "band gap under pressure", "method": {"name": "r²SCAN, from cells of slightly less and more volume with the shape and atoms relaxed, at 0 K", "program": "dft", "known_error": "In our tests of r²SCAN on nine mostly stiff crystals without moments, the gap's dE/d ln V was on average 1.0 eV from the measured one and its dE/dP 7 meV per GPa, though a soft crystal's error per GPa can be many times that."}, "notes": ["The remaining notes are on the crystal's structure and ground state.", "The gap in r²SCAN is typically 20 to 30% too narrow, by our tests."], "caution": "The crystal's structure or ground state is in some doubt; see the notes after the results.", "values": {"gap_slope_with_pressure_meV_per_GPa": 44.0, "gap_slope_with_log_volume_eV": -5.33, "least_direct_gap_slope_with_log_volume_eV": -5.33, "hydrostatic_bulk_modulus_GPa": 121}, "structure": {"cell": {"a": 5.386, "c": 14.277}, "sites": [["Mg", "18e", 0.2988, 0, 0.25], ["N", "12c", 0, 0, 0.1449]], "relaxed_in": "r²SCAN", "starting_structure": "a calculated one from the Alexandria database"}, "ground_state": {"method": "r²SCAN", "program": "dft", "energy_above_hull_meV_per_atom": 56, "band_gap_eV": 1.82, "magnetic_order": "none"}, "notes_on_the_results": {"notes": ["With 2% less and more volume (steps of 0.02 in ln V), and the shape and atoms relaxed, the pressure changes by +2.52 and −2.33 GPa, which is a bulk modulus of 121 GPa. Each 1% of volume changes a by 0.29% and c by 0.41%.", "The r²SCAN gap changes by +107 meV when squeezed and by −106 meV when stretched, so dE/d ln V is −5.33 eV and dE/dP is 44.0 meV per GPa.", "The gap stays direct, so the least direct gap has nearly the same slope.", "The remaining notes are on the crystal's structure and ground state.", "The crystal lies 56 meV per atom above another structure of this formula, one from the Materials Project in space group Ia-3."]}, "run_times": {"this_property": ["r²SCAN relaxation in a fixed cell, 5 runs (10 atoms, 7×7×7 k-mesh): from 4 s (1 step) to 6 s (3 steps) on 16 vCPUs (AMD EPYC), summing to 28 s.", "r²SCAN single point with band energies, 3 runs (10 atoms, 108 k-points): from 6 s (bands at 39 k-points) to 7 s (bands at 38 k-points) on 4 vCPUs (AMD EPYC), summing to 20 s.", "Together these used 8.8 vCPU-minutes."]}}